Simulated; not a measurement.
{"film": "CuAl2", "face": "θ-CuAl₂(101)", "precursor": "Cu(acac)2", "co_reactants": ["AlH(CH3)2"], "abbreviations": {"Hacac": "acetylacetone (enol), C5H8O2", "acac": "acetylacetonate, C5H7O2"}, "about": "A calculated cycle of thermal atomic layer deposition (ALD), in growth on one face of the film itself, so it says nothing of nucleation on another material. Its values are calculated, and use a measurement only where they say so. The precursor and the process may never have been tried, and volatility wasn't calculated. * marks an adsorbed species, (g) a gas and (s) a solid. Formulas show which atoms are joined, and no multiple bonds.", "caveat": "In rev-vdW-DF2's tests of this slab with Cl, CO and an adatom, a finer k-mesh than the energies' moved an energy of adsorption by up to 0.03 eV (2.5%), a wider cell (where the site was the same) by 0.01 eV (1.1%), and more held layers by 0.11 eV (10.4%), where the percentages are of those energies' mean size. By rev-vdW-DF2's static energies this ending would take up more Al even at the film's Al-poor limit, so a lone fragment here binds to a face that would probably be partly covered. The film is taken to be this form of the crystal, though it may grow in another, or be amorphous.", "series": ["Thermal ALD on θ-CuAl₂(101) with AlH(CH3)2, in which the metal's precursor changes", "Thermal ALD on θ-CuAl₂(101) from Cu(acac)2, in which the co-reactant changes", "Thermal ALD from Cu(acac)2 and AlH(CH3)2, in which the film or its face changes"], "conditions": "Cu(acac)2 at 10 Pa for 2 s, then AlH(CH3)2 at 100 Pa for 10 s, each followed by 5 s in vacuum. Single AlH(CH3)2 units are in equilibrium with larger molecules, which are taken to land as such units with no barrier.", "method": {"slab": "The slab was cut from the crystal at rev-vdW-DF2's lattice (a = 6.044, c = 4.870 Å), and is 6.3 Å thick, with its lowest 42% of atoms held and Al and Cu outermost. In rev-vdW-DF2 its surface energy is 20% above that of the lowest face that was tried, (001), at chemical potentials midway between those of the film's equilibria with its two neighbouring solids.", "dft": "Plane-wave PAW DFT in our DFT code. Each adsorbed fragment and each step was calculated alone on a slab about 11 to 14 Å wide. Learned potentials proposed poses and paths, and rev-vdW-DF2 gave the structures and the adsorbates' harmonic vibrations. r²SCAN+rVV10, optB88-vdW and RPBE are single points on those. optB88-vdW is close kin to rev-vdW-DF2, so their agreement shows little. RPBE has no dispersion, and can leave a molecule unbound on those structures, which acts as a false barrier to its landing, so its kinetics means little for bulky precursors.", "network": "The steps were listed by rule: the loss of each ligand, the scissions of small fragments, chosen transfers of H and of ligands, and the ways to volatile products. A step outside that list may be faster. A metal complex or silane that any of our cycles doses is taken only in the pose in which it lands, even where a step makes it on the face. Some have a form that is lower by 0.2 to about 2 eV, so such a step can be far too slow. A larger ligand breaks down only by the one or two routes that a rough search with the learned potential PET-MAD found easiest, and takes H in one order. That choice matters: for one Ru precursor, adding other cycles' carbon fragments cut the growth 7 to 600 times, and the precursor's own deposition thousands of times. The co-reactant by itself runs on all this cycle's steps, which depend on the precursor's ligands, so its own deposit, and whether growth counts as self-limited, can differ greatly between cycles on one face.", "rates": "Harmonic transition-state theory, on the adsorbates' own modes less a saddle's lowest, with those under 50 cm⁻¹ raised to that, and ideal gases with their full entropy. There's no tunnelling, and equivalent paths count once. Diffusion and a molecule's landing in its adsorbed state are assumed to have no barrier. An atom joins or leaves a solid, with no barrier, as a bare adatom. On a flat face a lone one usually lies well above the solid, so the last ligand may leave more easily at a real step or island. A metal atom can also do so with one of the face's O, as at a kink, and in a further run with one halogen. Either can give etching, which may or may not be real. Where DFT's layers of a compound film's own elements, or of Al or Zn, gather into islands, atoms also pass straight between those and the solids, which can speed etching as well as growth, though a step's values are a lone adatom's. Other atoms first have to leave theirs.", "simulation": "Our own mean-field rate equations, with 15 sites a nm² and nothing fitted to measurements, ran from the clean face for up to 100 cycles. Residues can go on building up for thousands, so even a growth that isn't marked as still changing may later fall, or stop. By-products never return, one with a metal, Si or B but no C or H leaves no faster than its vapour pressure in that functional allows (where it isn't also a reactant, and the calculated solids and 100 Pa of O2 can make it up; RPBE's is often many powers of ten above the others', and can give false etching), and the face keeps its structure. In a cycle, residues stay on top and block the face, and a solid that their chemical potentials favour is only noted. The precursor was also run by itself, on the steps that all its cycles on this face share, and once more with its metal's carbides, nitrides, oxides and phosphides free to grow and one atomic layer of the film within reach. Any carbon of its own can also become graphite, with no barrier, in a third such run, and in no other. In those three its own O, and its N except on a nitride, are crowded as its other fragments are. No other solid has a surface of its own, so the model can miss the growth of an oxide that ends a real window. The cycles ended sooner only where they repeated exactly, or were very slow to integrate. Any others are marked as still changing if their deposit varied by over 5% plus 0.005 atoms a nm² in the last 30, unless they swing. A swing's mean can depend on the time steps. The metal and each calculated compound of the film's two elements can grow, with no barrier to nucleation or to mixing, though a bare metal atom reaches a compound only through its pure solid, and one atomic layer of the earlier film can react in each cycle, or in the whole of a reactant's run by itself. Many windows rest on that depth. Bare foreign adatoms that are under 1e-20 a site name no solid, unless the face also holds islands of them, or bare carbon chains.", "crowding": "A fragment's binding weakens as in DFT's layers of it, or of one with the same two or more atoms other than H, and steeply beyond the densest, which a small cell can make too sharp for a large ligand. Any other, and NH3, is raised by the layer's spreading pressure times its van der Waals footprint, and if it's volatile by at most its binding. Any attraction in DFT's layers is left out, unless single atoms gather into islands. A gas with a calculated vapour pressure counts as volatile above 1e-4 Pa, a sharp switch that can itself start or stop the growth. Only this cycle's own layers lend their curves, so another cycle on this face may crowd the same fragment differently. A molecule that may lie on top of the layer takes almost no room, so one that evaporates slowly can pile up past a layer. A metal complex's saddle is raised as its reactants are, and any other by the mean of its two sides. There are no hydrogen bonds between unlike species, so NH3 and H2O are hindered too much. In 5678 of our rev-vdW-DF2 calculations of a fragment or a saddle in a layer of another, made after this rule was chosen, the mean rise was 0.52 eV, and 0.80 eV by this rule, whose mean error was 0.50 eV (77% of the rises' mean size). 40% of those layers were of O, CO, Cl or F, and 75% on pure metals. A full layer can jam, since a step's products need their whole size in it, which can give a false lack of growth. Growth can be very sensitive to those sizes: making one residue 7% smaller cut one cycle's a hundredfold, and giving fragments that differ only in H their own sizes, in place of one, moved some onsets by over 200 K, in several functionals alike. The model also assumes that H crowds only H, that bare metal atoms crowd only each other, that a co-reactant's own O, N, halogen, Si, B, Al or Zn species crowd only each other (but for O beside a halide or oxide precursor), and that all the rest crowd each other. In DFT's layers those groups do crowd each other. The assumption stands in for a real layer's defects and for reactions on top of it, so the groups' amounts can add up to more than a real face holds. One further run has a single group. Where a layer was calculated in two cells, and its lone fragment binds more strongly in the wider one than in the narrower, that gain is left out, as is any smaller repulsion."}, "checks_against_measurements": ["This model missed our pass mark against published processes (70% of each outcome right, and temperatures within 50 K, better than guessing their median and 75% in order). So did an earlier version, whose cases guided its changes. It ran at its own doses, on flat faces, and is fitted to no case, but wasn't built blind to any. Growth counted, self-limited or not, at any temperature that the paper tried, unless one foreign solid stayed favoured. The figures are rev-vdW-DF2's. Its new cases are too few for a pass. Of 6 processes that grew the metal, it grew it in 3, but all of those are just old cases with one more dose. In 6 that grew an oxide or a nitride, it grew no metal, but nothing else either. For 7 precursors, its temperatures of decomposition were a mean 219 K from the published ones (42% of the absolute temperature; +162 K with its sign), or 120 K (23%; +40 K) if their carbon can become graphite, against 85 K for guessing their median. Many of the published ones are only upper bounds, and one is disputed. On the old cases, which are no test of the changes, it grew the metal in 19 of the 24 that did (RPBE in 4, and rev-vdW-DF2 in 2 if every adsorbate crowds every other), and wrongly in 3 of the 11 that didn't. It was off by 78 K (16%; +58 K) in 18 lowest reported temperatures of growth, against 47 K for guessing, and by 267 K (50%; +255 K) in 8 of decomposition, or 126 K (24%; +37 K) with graphite, against 86 K. Temperatures outside 50 to 650 °C count as those ends, and without graphite 9 of the 15 precursors didn't decompose below 650 °C. Most of the processes that grew the metal burn the ligands of Ru, Rh or Ir, and none confirms the model's growth from a chloride, or of a silicide or an aluminide.", "The model also missed our pass mark on published processes for Co, Cu, Ni, Pt, W and four nitrides, with no silicide or aluminide among them. They were listed beforehand, but the model was then changed after runs on closely related cycles, and a few weren't calculated. In rev-vdW-DF2 it grew the metal in 13 of 15 that did (7 if every adsorbate crowds every other, and 4 in RPBE), though two of those were only a Cu precursor's own decomposition. The count stayed at 13 until more of nitrogen's steps were added, which made it 14, but that came after these results had been seen, so the gain is no test. It grew the metal in just 2 of 12 more that had been set aside as poorer tests. It grew a conducting nitride in 2 of 10 that did, and only from 450 °C. Of 28 that gave an oxide, another nitride or nothing, it wrongly grew the conductor in 11 (4 with that crowding), and nothing in 14. With O₂ or O₃ as the only co-reactant, all 12 processes of Co, Cu, Ni and W really gave oxides, but it gave the metal in 7. It was off by a mean 122 K (23% of the absolute temperature; +89 K with its sign) in 11 lowest reported temperatures of growth, most of all on the nitrides, against 79 K for guessing their median. In 11 temperatures of decomposition, many only bounds and none on Cu or Ni, it was off by 264 K (51%; +264 K), or 135 K (26%; +84 K) with graphite, against 66 K. Those figures count as 650 °C the 2 that didn't grow below that, and the 7 that didn't decompose (1 with graphite).", "Against the tabulated enthalpies of 26 whole reactions of 12 precursors (halides, carbonyls and RuO₄), for each molecule of precursor, the mean absolute error was 1.57 eV (47% of the mean size) in rev-vdW-DF2, 1.59 (47%) in r²SCAN+rVV10, 1.94 (57%) in optB88-vdW and 1.76 (52%) in RPBE. Every one was too far uphill in every method, so the methods' spread doesn't show this error. VASP repeated three of them in all but RPBE, and was a further 0.05 to 0.36 eV uphill (2% to 13% of the error). In rev-vdW-DF2, 93 differences between them of over 0.3 eV (5.1 on average) were 15% off, and 95% had the right sign. So rev-vdW-DF2 missed our pass mark (0.5 eV and 15%). For 3 that burn two precursors' ligands, the mean absolute error was 5.53 eV (8.9% of the mean size) in rev-vdW-DF2, 4.46 (7.1%) in r²SCAN+rVV10, 5.67 (9.1%) in optB88-vdW and 4.88 (7.8%) in RPBE. So rev-vdW-DF2 missed our pass mark (the same).", "Against 15 barriers of small molecules on Ru, Rh, Ir and NiAl, derived from measurements (three are those of functionals that match molecular beams, one of them RPBE), the mean absolute error was 0.41 eV (46% of the mean size) in rev-vdW-DF2, 0.50 (55%) in r²SCAN+rVV10, 0.35 (39%) in optB88-vdW and 0.16 (18%) in RPBE. On average rev-vdW-DF2 put the 7 from the gas 0.56 eV (77%) too low, the 5 splittings on the surface 0.29 eV (31%) too low and the 3 recombinations 0.28 eV (22%) too high. In rev-vdW-DF2, 29 differences between them of over 0.2 eV (0.87 on average) were 58% off, and 86% had the right sign. So rev-vdW-DF2 missed our pass mark (0.2 eV and 25%, with differences under 50% off and 85% right in sign). RPBE met it. Trends between faces are barely tested. No measured case had a halogen, a precursor or a large ligand, or was on Mo or a silicide.", "Against 9 binding energies of H, O and small molecules on Ru, Rh and Ir, derived from measurements, the mean absolute error was 0.33 eV (29% of the mean size) in rev-vdW-DF2, 0.49 (43%) in r²SCAN+rVV10, 0.33 (29%) in optB88-vdW and 0.29 (25%) in RPBE. In rev-vdW-DF2, all of them were too strong. RPBE's error is mostly that of NH₃ and two alkanes, which it binds too weakly or not at all. In rev-vdW-DF2, 7 differences between them of over 0.2 eV (0.61 on average) were 25% off, and 100% had the right sign. So rev-vdW-DF2 missed our pass mark (0.2 eV and 25%, with differences under 50% off and 85% right in sign). Trends between faces are barely tested. No measured case had a halogen, a precursor or a large ligand, or was on Mo or a compound."], "this_network": {"fragments": 67, "steps": {"with a saddle": 95, "with no saddle on their lowest proposed path": 3, "with an estimated top": 1}, "layers": 14}, "how_steps_are_given": "Each functional's list is the reaction energy and the barrier (electronic, in eV), and log10 of the rate constant per second at 200, 300 and 400 °C. All are for the bare face, and count from reactants that lie apart, so crowding changes them. A rate is the constant times each reactant's coverage, and a landing's is for one site at its dose's pressure. The bonds and the prefactor are rev-vdW-DF2's, and the prefactor goes with the electronic barrier at 300 °C. The lists of fastest steps rank only scissions, chosen transfers and desorption, and not additions or most other reverse steps, which may be faster.", "cycle": {"simulation": "rev-vdW-DF2's at 225 °C", "outcome": "the cycles deposit an excess of the co-reactant's metal, off the film's composition, with solid Al2O3 favoured; the co-reactant by itself, from the clean face, goes on depositing its own metal", "its mean cycle's balance for each Cu atom, to two figures, without traces but with side reactions, which an endless supply of gas can make huge": "Cu(acac)2(g) + 13 [AlH(CH3)2]2(g) + 2400 AlH(CH3)2(g) → 0.038 Cu2Al3(s) + 0.9 CuAl2(s) + 0.025 CuAl(s) + 800 Al(s) + 1.9 Al(acac)(CH3)2(g) + 0.08 AlH2(acac)(g) + 1600 Al(CH3)3(g) + 18 AlH2(CH3)(g) + 1200 H2(g)", "route": "One closed route along that cycle's net flows, for one unit of CuAl2. Others run beside it, so its net reaction needn't be the balance.", "net": {"reaction": "Cu(acac)2(g) + 4 [AlH(CH3)2]2(g) → CuAl2(s) + 2 Al(acac)(CH3)2(g) + 4 Al(CH3)3(g) + 4 H2(g)", "electronic energy, and free energy at 200, 300 and 400 °C with each gas at 1 bar, in eV": {"rev-vdW-DF2": [-3.11, -6.58, -7.25, -7.91], "r²SCAN+rVV10": [-2.77, -6.24, -6.9, -7.57], "optB88-vdW": [-2.72, -6.19, -6.85, -7.52], "RPBE": [-2.96, -6.43, -7.09, -7.76]}, "agreement": "The functionals agree on the sign at 300 °C, where they differ by up to 0.40 eV, or 6% of its mean size.", "by_other_methods": {"about": "Enthalpy at 298 K, partly from measurement. The gases and the solid's free atoms are in each method, in Gaussians, with rev-vdW-DF2's vibrations. The atoms condense by their elements' measured enthalpies of sublimation (CRC Handbook, 2000), and a compound forms from its elements in rev-vdW-DF2. It has no spin–orbit coupling, whose lowering of a heavy atom would put deposition further downhill. No rate or simulation uses it. Against the tabulated enthalpies of 12 reductions of gaseous halides and oxides by H₂, the mean absolute error was 0.46 eV (20% of the mean size) in ωB97M-V, 0.55 (23%) in ωB97M(2) and 0.35 (15%) in CCSD(T). So ωB97M-V missed our pass mark (0.5 eV and 15%). On the 26 reactions by which the slabs' methods were checked, the mean absolute error was 0.72 eV (21% of the mean size) in ωB97M-V, 0.85 (25%) in ωB97M(2) and 0.32 (9.4%) in CCSD(T). On the 3 that burn ligands, the mean absolute error was 1.68 eV (2.7% of the mean size) in ωB97M-V, 1.68 (2.7%) in ωB97M(2) and 0.32 (2.1%) in CCSD(T) (on the 1 that gave a value). No scored case had Rh or Ir.", "enthalpy_at_25_°C_eV": {"ωB97M-V": -3.16, "ωB97M(2)": -3.14}}}, "doses": [{"dose": "Cu(acac)2", "sum": "Cu(acac)2(g) + 2 Al(CH3)* + 2 Al* → CuAl2(s) + 2 Al(acac)(CH3)*", "steps": [{"step": "Cu(acac)2(g) → Cu(acac)2*", "rev-vdW-DF2": [-4.47, 0.0, 3.7, 3.7, 3.6], "r²SCAN+rVV10": [-4.61, 0.0, 3.7, 3.7, 3.6], "optB88-vdW": [-4.74, 0.0, 3.7, 3.7, 3.6], "RPBE": [-2.16, 0.0, 3.7, 3.7, 3.6]}, {"step": "Cu(acac)2* → Cu(acac)* + acac*", "note": "Its lowest proposed path had no saddle. Any further barrier is the height of a pose on that path over the lowest one. In DFT further bonds parted beyond its top.", "rev-vdW-DF2": [-0.45, 0.0, 13.0, 13.1, 13.1], "r²SCAN+rVV10": [-0.52, 0.0, 13.0, 13.1, 13.1], "optB88-vdW": [-0.38, 0.0, 13.0, 13.1, 13.1], "RPBE": [-0.81, 0.0, 13.0, 13.1, 13.1], "log10_prefactor": 13.1}, {"step": "Cu(acac)* → Cu* + acac*", "note": "Its lowest proposed path had no saddle. Any further barrier is the height of a pose on that path over the lowest one.", "rev-vdW-DF2": [-0.21, 0.0, 13.0, 13.1, 12.9], "r²SCAN+rVV10": [-0.2, 0.0, 13.0, 13.1, 13.0], "optB88-vdW": [-0.21, 0.0, 13.0, 13.1, 13.1], "RPBE": [-0.24, 0.0, 12.7, 12.6, 12.6], "log10_prefactor": 13.1}, {"step": "Al(CH3)* + acac* → Al(acac)(CH3)*", "times": "2", "note": "Its top is the highest of several saddles.", "rev-vdW-DF2": [-0.8, 0.62, 5.7, 6.8, 7.6], "r²SCAN+rVV10": [-0.76, 0.69, 4.9, 6.2, 7.0], "optB88-vdW": [-0.94, 0.57, 6.3, 7.3, 8.0], "RPBE": [-0.19, 0.76, 4.2, 5.6, 6.5], "bonds_at_the_saddle": "Al–O 2.53 Å", "log10_prefactor": 12.3}, {"step": "Cu* → Cu(s)", "reaction_energy_eV": {"rev-vdW-DF2": 0.0, "r²SCAN+rVV10": 0.02, "optB88-vdW": -0.02, "RPBE": 0.13}}, {"step": "1/2 Cu(s) + Al* → 1/2 CuAl2(s)", "times": "2", "reaction_energy_eV": {"rev-vdW-DF2": -0.27, "r²SCAN+rVV10": -0.19, "optB88-vdW": -0.28, "RPBE": -0.27}}]}, {"dose": "AlH(CH3)2", "sum": "2 Al(acac)(CH3)* + 4 [AlH(CH3)2]2(g) → 2 Al(acac)(CH3)2(g) + 4 Al(CH3)3(g) + 2 Al(CH3)* + 2 Al* + 4 H2(g)", "steps": [{"step": "[AlH(CH3)2]2(g) → 2 AlH(CH3)2*", "times": "4", "rev-vdW-DF2": [-1.19, 0.0, 4.8, 4.4, 2.9], "r²SCAN+rVV10": [-1.57, 0.0, 4.9, 4.8, 4.2], "optB88-vdW": [-1.21, 0.0, 4.8, 4.5, 3.1], "RPBE": [-0.15, 0.0, 3.0, 1.3, -0.3]}, {"step": "AlH(CH3)2* → Al(CH3)2* + H*", "times": "8", "rev-vdW-DF2": [-0.11, 0.13, 12.5, 12.7, 12.9], "r²SCAN+rVV10": [-0.16, 0.11, 12.7, 12.9, 13.0], "optB88-vdW": [-0.08, 0.13, 12.4, 12.7, 12.8], "RPBE": [-0.16, 0.13, 12.5, 12.7, 12.9], "bonds_at_the_saddle": "Al–H 2.77 Å", "log10_prefactor": 13.8}, {"step": "Al(CH3)2* → Al(CH3)* + CH3*", "times": "4", "rev-vdW-DF2": [-0.08, 0.5, 6.3, 7.2, 7.9], "r²SCAN+rVV10": [-0.24, 0.32, 8.2, 8.8, 9.2], "optB88-vdW": [0.03, 0.57, 5.5, 6.6, 7.3], "RPBE": [-0.09, 0.63, 5.0, 6.1, 6.9], "bonds_at_the_saddle": "Al–C 2.56 Å", "log10_prefactor": 11.6}, {"step": "Al(CH3)* → Al* + CH3*", "times": "2", "rev-vdW-DF2": [0.08, 0.76, 3.6, 5.0, 6.0], "r²SCAN+rVV10": [-0.01, 0.9, 2.2, 3.8, 5.0], "optB88-vdW": [0.08, 0.76, 3.7, 5.0, 6.0], "RPBE": [0.22, 0.94, 1.7, 3.4, 4.6], "bonds_at_the_saddle": "Al–C 2.40 Å", "log10_prefactor": 11.7}, {"step": "Al(acac)(CH3)* + CH3* → Al(acac)(CH3)2*", "times": "2", "rev-vdW-DF2": [0.46, 1.16, -0.3, 1.9, 3.4], "r²SCAN+rVV10": [0.62, 1.21, -0.8, 1.4, 3.0], "optB88-vdW": [0.45, 1.18, -0.6, 1.6, 3.2], "RPBE": [0.5, 1.19, -0.6, 1.6, 3.1], "bonds_at_the_saddle": "Al–C 2.31 Å", "log10_prefactor": 12.0}, {"step": "Al(acac)(CH3)2* → Al(acac)(CH3)2(g)", "times": "2", "rev-vdW-DF2": [1.16, 1.16, 8.0, 10.1, 11.6], "r²SCAN+rVV10": [1.32, 1.32, 6.3, 8.7, 10.4], "optB88-vdW": [1.31, 1.31, 6.5, 8.8, 10.5], "RPBE": [-0.66, 0.0, 13.0, 13.1, 13.1], "log10_prefactor": 20.3}, {"step": "Al(CH3)2* + CH3* → Al(CH3)3*, with no saddle by assumption", "times": "4", "note": "Many starts of Al(CH3)3* fell apart as they relaxed on the learned potential PET-MAD, so the simulation lets it split and rejoin with no saddle, beside any path that has one. DFT didn't test that.", "reaction_energy_eV": {"rev-vdW-DF2": 0.31, "r²SCAN+rVV10": 0.38, "optB88-vdW": 0.32, "RPBE": 0.43}}, {"step": "Al(CH3)3* → Al(CH3)3(g)", "times": "4", "rev-vdW-DF2": [0.87, 0.87, 8.7, 10.1, 11.1], "r²SCAN+rVV10": [1.08, 1.08, 6.4, 8.3, 9.5], "optB88-vdW": [0.9, 0.9, 8.4, 9.9, 10.9], "RPBE": [0.03, 0.03, 13.0, 13.1, 13.1], "log10_prefactor": 17.8}, {"step": "2 H* → H2*", "times": "4", "rev-vdW-DF2": [0.45, 1.13, 1.8, 3.9, 5.4], "r²SCAN+rVV10": [0.78, 1.2, 1.1, 3.3, 4.8], "optB88-vdW": [0.41, 1.2, 1.1, 3.3, 4.9], "RPBE": [0.34, 1.17, 1.5, 3.6, 5.1], "bonds_at_the_saddle": "H–H 1.23 Å", "log10_prefactor": 13.9}, {"step": "H2* → H2(g)", "times": "4", "rev-vdW-DF2": [0.04, 0.04, 11.5, 11.4, 11.4], "r²SCAN+rVV10": [0.04, 0.04, 11.6, 11.5, 11.4], "optB88-vdW": [0.06, 0.06, 11.4, 11.3, 11.3], "RPBE": [-0.01, 0.0, 12.1, 11.9, 11.7], "log10_prefactor": 11.8}]}]}, "competing_reactions": {"fastest_steps_of_each_reactant_and_ligand": {"Cu(acac)2*": [{"step": "Cu(acac)2* → Cu(acac)* + acac*", "values": "as above"}, {"step": "Cu(acac)2* → Cu(CH3C(O)CHC(CH2)O)(acac)* + H*", "rev-vdW-DF2": [0.23, 0.77, 5.1, 6.2, 7.0], "r²SCAN+rVV10": [0.02, 0.74, 5.3, 6.4, 7.2], "optB88-vdW": [0.28, 0.79, 4.8, 6.0, 6.9], "RPBE": [0.52, 1.01, 2.4, 4.1, 5.2], "bonds_at_the_saddle": "C–H 1.75 Å", "log10_prefactor": 13.0}, {"step": "Cu(acac)2* + H* → Cu(acac)* + Hacac*", "note": "Its top isn't a converged saddle, but is held where a learned potential's was.", "rev-vdW-DF2": [0.51, -0.8, 1.6, 3.3], "r²SCAN+rVV10": [0.61, 1.5, -2.5, 0.2, 2.1], "optB88-vdW": [0.57, 1.44, -1.8, 0.8, 2.6], "RPBE": [0.54, 1.49, -2.4, 0.3, 2.2], "log10_prefactor": 13.4}, {"step": "Cu(acac)2* → Cu(acac)2(g)", "rev-vdW-DF2": [4.47, 4.47, -28.4, -20.1, -14.4], "r²SCAN+rVV10": [4.61, 4.61, -29.8, -21.4, -15.4], "optB88-vdW": [4.74, 4.74, -31.2, -22.5, -16.4], "RPBE": [2.16, 2.16, -3.7, 0.2, 2.9], "log10_prefactor": 19.2}], "AlH(CH3)2*": [{"step": "AlH(CH3)2* → Al(CH3)2* + H*", "values": "as above"}, {"step": "AlH(CH3)2* → AlH(CH3)* + CH3*", "rev-vdW-DF2": [-0.05, 0.25, 9.3, 9.8, 10.1], "r²SCAN+rVV10": [-0.07, 0.17, 10.3, 10.6, 10.8], "optB88-vdW": [0.0, 0.3, 8.8, 9.4, 9.8], "RPBE": [-0.04, 0.36, 8.3, 8.9, 9.4], "bonds_at_the_saddle": "Al–C 2.48 Å", "log10_prefactor": 12.0}, {"step": "AlH(CH3)2* → AlH(CH3)2(g)", "rev-vdW-DF2": [1.37, 1.37, 3.1, 5.5, 7.1], "r²SCAN+rVV10": [1.66, 1.66, 0.0, 2.9, 4.9], "optB88-vdW": [1.39, 1.39, 2.9, 5.3, 6.9], "RPBE": [0.76, 0.76, 9.6, 10.8, 11.7], "log10_prefactor": 17.5}], "acac*": [{"step": "acac* → CH3CCHC(CH3)O* + O*", "rev-vdW-DF2": [-0.79, 0.41, 7.7, 8.3, 8.8], "r²SCAN+rVV10": [-0.97, 0.46, 7.2, 7.9, 8.4], "optB88-vdW": [-0.95, 0.36, 8.2, 8.8, 9.1], "RPBE": [0.22, 1.1, 0.3, 2.3, 3.6], "bonds_at_the_saddle": "C–O 1.94 Å", "log10_prefactor": 12.0}, {"step": "acac* → CH3C(O)CHC(CH2)O* + H*", "rev-vdW-DF2": [0.11, 1.04, 2.7, 4.3, 5.5], "r²SCAN+rVV10": [0.02, 1.05, 2.6, 4.2, 5.4], "optB88-vdW": [0.16, 1.06, 2.5, 4.1, 5.3], "RPBE": [0.54, 1.29, 0.1, 2.1, 3.6], "bonds_at_the_saddle": "C–H 1.70 Å", "log10_prefactor": 13.5}], "CH3*": [{"step": "CH3* → CH2* + H*", "rev-vdW-DF2": [0.57, 1.35, -0.9, 1.4, 3.0], "r²SCAN+rVV10": [0.5, 1.33, -0.6, 1.6, 3.2], "optB88-vdW": [0.6, 1.42, -1.6, 0.8, 2.5], "RPBE": [0.72, 1.47, -2.1, 0.4, 2.2], "bonds_at_the_saddle": "C–H 1.92 Å", "log10_prefactor": 13.3}, {"step": "CH3* → CH3(g)", "rev-vdW-DF2": [2.19, 2.19, -6.5, -2.7, 0.0], "r²SCAN+rVV10": [2.18, 2.18, -6.4, -2.6, 0.1], "optB88-vdW": [2.18, 2.18, -6.4, -2.6, 0.0], "RPBE": [1.79, 1.79, -2.3, 0.8, 2.9], "log10_prefactor": 16.6}]}, "the_precursor_alone": {"about": "One dose and purge of the precursor on the clean face at 400 °C, in rev-vdW-DF2's simulation.", "gases_given_off_less_taken_up_per_nm2": {"H2(g)": 4.8, "Cu(acac)2(g)": -2.5, "CH3CCH(g)": 0.4, "C2H2(g)": 0.36, "CH3CHCHC(CH3)O(g)": 0.34, "C2H4(g)": 0.0052}, "left_on_each_nm2": {"O*": 5.3, "Al*": 3.0, "CHCC*": 2.9, "Al(acac)*": 2.2, "Cu*": 2.0, "CH3CCHCCH2*": 0.37}, "one_of_its_routes": "CuAl2(s) + Cu(acac)2(g) → 2 Al(acac)* + 2 Cu*", "steps": [{"step": "Cu(acac)2(g) → Cu(acac)2*", "values": "as above"}, {"step": "Cu(acac)2* → Cu(acac)* + acac*, with no saddle by assumption", "note": "Many starts of Cu(acac)2* fell apart as they relaxed on the learned potential PET-MAD, so the simulation lets it split and rejoin with no saddle, beside any path that has one. DFT didn't test that.", "reaction_energy_eV": {"rev-vdW-DF2": -0.45, "r²SCAN+rVV10": -0.52, "optB88-vdW": -0.38, "RPBE": -0.81}}, {"step": "Cu(acac)* → Cu* + acac*", "values": "as above"}, {"step": "1/2 CuAl2(s) → 1/2 Cu(s) + Al*", "times": "2", "reaction_energy_eV": {"rev-vdW-DF2": 0.27, "r²SCAN+rVV10": 0.19, "optB88-vdW": 0.28, "RPBE": 0.27}}, {"step": "Al* + acac* → Al(acac)*", "times": "2", "note": "Its top is the highest of several saddles.", "rev-vdW-DF2": [-0.12, 0.63, 6.3, 7.5, 8.3], "r²SCAN+rVV10": [-0.12, 0.85, 3.9, 5.5, 6.6], "optB88-vdW": [-0.15, 0.57, 7.0, 8.0, 8.7], "RPBE": [0.15, 0.74, 5.2, 6.5, 7.5], "bonds_at_the_saddle": "Al–O 2.24 Å", "log10_prefactor": 13.0}, {"step": "Cu(s) → Cu*", "reaction_energy_eV": {"rev-vdW-DF2": 0.0, "r²SCAN+rVV10": -0.02, "optB88-vdW": 0.02, "RPBE": -0.13}}]}, "by_thermodynamics": {"about": "Each reactant's most favourable overall reaction by itself or with the film, whatever its rate, among the calculated solids and this network's gases, by rev-vdW-DF2's free energy at 300 °C.", "Cu(acac)2": {"reaction": "17 CuAl2(s) + Cu(acac)2(g) → 4/3 Al2O3(s) + 10/3 Al4C3(s) + 18 CuAl(s) + 7 H2(g)", "electronic energy, and free energy at 200, 300 and 400 °C with each gas at 1 bar, in eV": {"rev-vdW-DF2": [-17.34, -20.57, -20.88, -21.2], "r²SCAN+rVV10": [-19.8, -23.02, -23.34, -23.66], "optB88-vdW": [-19.95, -23.18, -23.49, -23.81], "RPBE": [-11.14, -14.36, -14.67, -14.99]}, "agreement": "The functionals agree on the sign at 300 °C, where they differ by up to 8.82 eV, or 43% of its mean size."}, "AlH(CH3)2": {"reaction": "5/3 CuAl2(s) + AlH(CH3)2(g) → 2/3 Al4C3(s) + 5/3 CuAl(s) + 7/2 H2(g)", "electronic energy, and free energy at 200, 300 and 400 °C with each gas at 1 bar, in eV": {"rev-vdW-DF2": [-0.55, -1.9, -2.07, -2.25], "r²SCAN+rVV10": [-0.7, -2.04, -2.22, -2.4], "optB88-vdW": [-0.76, -2.11, -2.28, -2.46], "RPBE": [0.45, -0.9, -1.07, -1.25]}, "agreement": "The functionals agree on the sign at 300 °C, where they differ by up to 1.21 eV, or 63% of its mean size."}}, "decomposition_in_the_gas": {"method": "Single points in Gaussian bases in our DFT code, on PBE0-D3(BJ) structures, for the single steps that a search with the learned potential OrbMol-v2 found likeliest. Saddles have transition-state theory's rates, and bonds that break without one a ceiling, from rejoining at every collision. The rates are for 10 Pa of the vapour in 100 Pa of N2, and are forward ones alone, so less is lost where the products rejoin. Surfaces, chains and routes of several steps aren't counted, and can be far faster. Against 5 measured rates of silanes' and aluminium alkyls' eliminations at high pressure, the rates were off by a mean factor of 18.1 in ωB97M-V, 19.8 in PBE0-D3(BJ) and 86.0 in r²SCAN-D4. As free-energy barriers, in ωB97M-V, 8 differences between them of over 0.2 eV (0.68 on average) were 29% off, and 100% had the right sign. So ωB97M-V missed our pass mark (tenfold, with differences under 50% off and 85% right in sign). No transition metal's rate was checked, nor the slowing at low pressure. These rates aren't in the simulation.", "Cu(acac)2": {"fastest_at_400_°C": "Cu(acac)2 → Cu(acac) + acac", "log10 of a ceiling on the calculated channels' forward rate per second at 200, 300 and 400 °C": {"ωB97M-V": [-11.2, -6.0, -2.1], "PBE0-D3(BJ)": [-11.6, -6.8, -3.0], "r²SCAN-D4": [-8.2, -4.2, -1.4], "ωB97M(2)": [-9.2, -4.1, -0.4]}}, "AlH(CH3)2": {"fastest_at_400_°C": "AlH(CH3)2 → AlH(CH3) + CH3", "log10 of a ceiling on the calculated channels' forward rate per second at 200, 300 and 400 °C": {"ωB97M-V": [-20.9, -14.0, -9.5], "PBE0-D3(BJ)": [-19.9, -12.5, -7.8], "r²SCAN-D4": [-18.8, -11.5, -6.9], "ωB97M(2)": [-21.1, -13.9, -9.3], "CCSD(T)": [-20.2, -13.2, -8.7]}, "notes_on_the_results": {"doubts": ["The splitting of Al2H2(CH3)4 or Al3H3(CH3)6 isn't counted as decomposition. In ωB97M-V, under 0.1% of the formula units in 10 Pa are single AlH(CH3)2 at 100 °C, and 99.9% at 400 °C. The total lacks their reactions with each other, and the oligomers' own channels."]}}}}, "simulated_growth": {"about": "Simulated every 25 °C. Growth is the metal's atoms a nm² in the last cycle, and counts from 0.15. It's unlimited, as in chemical vapour deposition, if it's over 30 or if a dose of the precursor by itself still deposits over a quarter as much after 200 to 1,900 s of it, on the shared steps, which lack any traps or routes that this cycle's add. That deposit may then still be changing, by tenfold or more. What one reactant deposits otherwise is named at about that share, and etching is a net loss of the metal. Such rates assume an endless supply of gas. Self-limited growth needn't be saturated, since the cycle may clear the residues that stop a reactant by itself. A window is where growth is self-limited, the metal's share of the deposit is within 9 at.% of the film's, the precursor doesn't go on depositing with its residues, and no foreign solid is named. One is named only if it's favoured at the end of every dose (in unlimited growth, of the precursor's), among the elements and the incomplete set of compounds, nearly all binary, that were calculated. The face also has to hold over one atom a nm² of each of its foreign elements, even if only in whole ligands, so a solid may be favoured within a window too. Of several, the one that gains most for each of its atoms is named, though another may be more stable. Where the cycles swing, and no solid passes that test in all of them, one that passes it in over half of them is named. All four functionals put every checked deposition from a halide, a carbonyl or RuO4 too far uphill, by about half of its enthalpy's mean size, so a lack of growth, or etching, may be false even where they agree.", "doubt": "Any metal from the precursor by itself grows at this compound face's rates, though it would soon cover the face, so such growth may be false. As the precursor lands, a ligand already lets go of much of its hold on the metal, so its binding includes that, and its first barriers aren't those of the whole molecule. Whether a search finds such a form is partly chance, and can make similar precursors' binding differ by over 2 eV. The precursor's carbon has no sink in the model's main runs, so any that stays shuts the face, and limits the growth by assumption. A lack of deposition by the precursor alone, or a window's upper end, is therefore no sign that it's stable. In the other limit, if its carbon can also become graphite with no barrier, which may be too easy, the precursor alone still stops up to 650 °C in rev-vdW-DF2. Other residues, or fragments that don't reach bare C, can still shut the face, so that is no sign of stability either. At 225 °C in rev-vdW-DF2; 225 °C in optB88-vdW; 175 to 200 °C in RPBE the cycles don't settle, but swing, and their mean is given. Such swings need the model's uniform layer, and may not be real. Near or below the simulated amounts of O*, DFT's layers rebuild the face or react, so their saturation is unsure, and a real face may go on reacting.", "rev-vdW-DF2": {"outcomes": {"50 to 100 °C": "no growth of CuAl2, with solid Al2O3 favoured; the co-reactant by itself, from the clean face, goes on depositing its own metal", "125 to 200 °C": "the cycles deposit an excess of the co-reactant's metal, with solid Al2O3 favoured; the co-reactant by itself, from the clean face, goes on depositing its own metal", "225 to 575 °C": "the cycles deposit an excess of the co-reactant's metal, off the film's composition, with solid Al2O3 favoured; the co-reactant by itself, from the clean face, goes on depositing its own metal", "600 to 625 °C": "the cycles deposit an excess of the co-reactant's metal, off the film's composition, with solid Al2O3 favoured; a dose converts or removes nearly all of the main solid within reach, so the amounts may depend on that assumed depth; the co-reactant by itself, from the clean face, goes on depositing its own metal", "650 °C": "the cycles deposit an excess of the co-reactant's metal, off the film's composition, with solid C favoured; a dose converts or removes nearly all of the main solid within reach, so the amounts may depend on that assumed depth; the co-reactant by itself, from the clean face, goes on depositing its own metal"}, "°C": [100, 150, 200, 250, 300, 350, 400], "Cu in a cycle": [0, 0, 0.0053, 1.1, 1.2, 0.66, 1.0], "Al in a cycle": [0.27, 5.6, 140, 4000, 39000, 30000, 74000], "Cu from the precursor alone, with no sink for its carbon": [0, 0, 0, 0, 0, 0, 0], "Cu from the precursor alone, if its residues can form solids, and its carbon graphite, with no barrier": [0, 0, 0, 0, 0.0072, 0.017, 0], "atoms from AlH(CH3)2 alone, in one dose after a long exposure of the clean face": [400, 6600, 63000, 380000, 1500000, 3500000, 3900000], "still_changing_in_the_last_cycle": "50, 175 to 200, 300 to 325 and 375 to 450 °C", "where_the_layer_swings_from_cycle_to_cycle_so_that_the_last_ones'_mean_is_given": "225 °C", "C left in broken ligands by its first dose": [11, 11, 11, 11, 11, 11, 10], "at_100_°C_where_the_cycles_give_no_growth": {"left_on_each_nm2": {"Al*": 13, "Al(CH3)*": 7.1, "O*": 4.6, "H*": 2.4}, "most_limiting_step": "Cu(acac)2* → Cu(acac)* + acac*, in the dose and purge of Cu(acac)2. Its barrier on the bare face is 0.00 eV. Made ten times faster both ways, it raises the growth a few cycles later from 2.6e-05 to 0.00014, the most of 19 tried that pile up no residue. Over the last 20 of 200 more cycles the mean growth is 0.00014 with that haste, and 2.6e-05 without."}}, "r²SCAN+rVV10": {"outcomes": {"50 °C": "no growth of CuAl2, with solid Al2O3 favoured; the co-reactant by itself, from the clean face, goes on depositing its own metal", "75 °C": "growth, off the film's composition, with solid Al2O3 favoured; the co-reactant by itself, from the clean face, goes on depositing its own metal", "100 °C": "no growth of CuAl2, with solid Al2O3 favoured; the co-reactant by itself, from the clean face, goes on depositing its own metal", "125 to 175 °C": "the cycles deposit an excess of the co-reactant's metal, with solid Al2O3 favoured; the co-reactant by itself, from the clean face, goes on depositing its own metal", "200 °C": "the cycles deposit an excess of the co-reactant's metal, with solid C favoured; the co-reactant by itself, from the clean face, goes on depositing its own metal", "225 to 250 °C": "the cycles deposit an excess of the co-reactant's metal, off the film's composition, with solid C favoured; the co-reactant by itself, from the clean face, goes on depositing its own metal", "275 to 375 °C": "the cycles deposit an excess of the co-reactant's metal, off the film's composition, with solid Al2O3 favoured; the co-reactant by itself, from the clean face, goes on depositing its own metal", "400 to 475 °C": "the cycles deposit an excess of the co-reactant's metal, with solid Al2O3 favoured; the co-reactant by itself, from the clean face, goes on depositing its own metal", "500 to 625 °C": "the cycles deposit an excess of the co-reactant's metal, off the film's composition, with solid Al2O3 favoured; the co-reactant by itself, from the clean face, goes on depositing its own metal", "650 °C": "the cycles deposit an excess of the co-reactant's metal, off the film's composition, with solid C favoured; the co-reactant by itself, from the clean face, goes on depositing its own metal"}, "°C": [100, 150, 200, 250, 300, 350, 400], "Cu in a cycle": [0, 0, 0, 2.1, 1.6, 1.2, 0.13], "Al in a cycle": [0.27, 5.0, 130, 2300, 150000, 57000, 120000], "Cu from the precursor alone, with no sink for its carbon": [0, 0, 0, 0, 0, 0, 0], "Cu from the precursor alone, if its residues can form solids, and its carbon graphite, with no barrier": [0, 0, 0, 0, 0, 0.0082, 0], "atoms from AlH(CH3)2 alone, in one dose after a long exposure of the clean face": [2500, 26000, 140000, 450000, 1100000, 2200000, 3300000], "still_changing_in_the_last_cycle": "75, 200 to 225 and 350 to 500 °C", "C left in broken ligands by its first dose": [10, 10, 11, 11, 11, 11, 11], "at_50_°C_where_the_cycles_give_no_growth": {"left_on_each_nm2": {"Al*": 13, "Al(CH3)*": 7.6, "O*": 6.2, "H*": 4.3}, "most_limiting_step": "Cu(acac)2* → Cu(acac)* + acac*, in the dose and purge of Cu(acac)2. Its barrier on the bare face is 0.00 eV. Made ten times faster both ways, it raises the growth a few cycles later from 0.055 to 0.25, the most of 17 tried that pile up no residue. Over the last 20 of 200 more cycles the mean growth is 0.25 with that haste, and 0.054 without."}}, "optB88-vdW": {"outcomes": {"50 to 125 °C": "no growth of CuAl2, with solid Al2O3 favoured; the co-reactant by itself, from the clean face, goes on depositing its own metal", "150 to 200 °C": "the cycles deposit an excess of the co-reactant's metal, with solid Al2O3 favoured; the co-reactant by itself, from the clean face, goes on depositing its own metal", "225 to 600 °C": "the cycles deposit an excess of the co-reactant's metal, off the film's composition, with solid Al2O3 favoured; the co-reactant by itself, from the clean face, goes on depositing its own metal", "625 to 650 °C": "the cycles deposit an excess of the co-reactant's metal, off the film's composition, with solid Al2O3 favoured; a dose converts or removes nearly all of the main solid within reach, so the amounts may depend on that assumed depth; the co-reactant by itself, from the clean face, goes on depositing its own metal"}, "°C": [100, 150, 200, 250, 300, 350, 400], "Cu in a cycle": [0, 0, 0.11, 1.1, 1.2, 0.7, 0.54], "Al in a cycle": [0.069, 1.8, 65, 680, 8200, 13000, 34000], "Cu from the precursor alone, with no sink for its carbon": [0, 0, 0, 0, 0, 0, 0], "Cu from the precursor alone, if its residues can form solids, and its carbon graphite, with no barrier": [0, 0, 0, 0, 0.0073, 0.016, 0], "atoms from AlH(CH3)2 alone, in one dose after a long exposure of the clean face": [19, 420, 5200, 43000, 260000, 900000, 1800000], "still_changing_in_the_last_cycle": "100, 175 to 200 and 300 to 325 °C", "where_the_layer_swings_from_cycle_to_cycle_so_that_the_last_ones'_mean_is_given": "225 °C", "C left in broken ligands by its first dose": [11, 11, 11, 11, 11, 11, 8.5], "at_125_°C_where_the_cycles_give_no_growth": {"left_on_each_nm2": {"Al*": 13, "Al(CH3)*": 6.7, "O*": 4.6, "H*": 2.5}}}, "RPBE": {"outcomes": {"50 °C": "self-limited growth, off the film's composition; a dose converts or removes nearly all of the main solid within reach, so the amounts may depend on that assumed depth", "75 °C": "self-limited growth, off the film's composition, with solid Al2O3 favoured; a dose converts or removes nearly all of the main solid within reach, so the amounts may depend on that assumed depth", "100 to 125 °C": "growth, off the film's composition, with solid Al2O3 favoured; the co-reactant by itself, from the clean face, goes on depositing its own metal", "150 °C": "growth, with solid Al2O3 favoured; the co-reactant by itself, from the clean face, goes on depositing its own metal", "175 to 200 °C": "growth, off the film's composition, with solid Al2O3 favoured; the co-reactant by itself, from the clean face, goes on depositing its own metal", "225 to 525 °C": "the cycles deposit an excess of the co-reactant's metal, off the film's composition, with solid Al2O3 favoured; the co-reactant by itself, from the clean face, goes on depositing its own metal", "550 to 600 °C": "the cycles deposit an excess of the co-reactant's metal, off the film's composition, with solid C favoured; the co-reactant by itself, from the clean face, goes on depositing its own metal", "625 to 650 °C": "the cycles deposit an excess of the co-reactant's metal, off the film's composition, with solid C favoured; a dose converts or removes nearly all of the main solid within reach, so the amounts may depend on that assumed depth; the co-reactant by itself, from the clean face, goes on depositing its own metal"}, "°C": [100, 150, 200, 250, 300, 350, 400], "Cu in a cycle": [1.5, 1.5, 0.81, 1.2, 1.2, 1.2, 0.6], "Al in a cycle": [0.83, 4.0, 23, 1900, 4500, 6000, 3100], "Cu from the precursor alone, with no sink for its carbon": [0, 0, 0, 0, 0, 0.011, 0.011], "Cu from the precursor alone, if its residues can form solids, and its carbon graphite, with no barrier": [0, 0, 0, 0, 0, 0.016, 0.013], "atoms from AlH(CH3)2 alone, in one dose after a long exposure of the clean face": [2.2, 46, 490, 2600, 4500, 6000, 7700], "still_changing_in_the_last_cycle": "375 °C", "where_the_layer_swings_from_cycle_to_cycle_so_that_the_last_ones'_mean_is_given": "175 to 200 °C", "C left in broken ligands by its first dose": [3.1, 11, 11, 11, 11, 11, 11]}, "rev-vdW-DF2, if every adsorbate crowds every other": {"50 to 200 °C": "no growth of CuAl2, with solid Al2O3 favoured; the co-reactant by itself, from the clean face, goes on depositing its own metal", "225 to 300 °C": "no growth of CuAl2, with solid C favoured; the co-reactant by itself, from the clean face, goes on depositing its own metal", "325 to 525 °C": "no growth of CuAl2, with solid Al2O3 favoured; the co-reactant by itself, from the clean face, goes on depositing its own metal", "550 to 650 °C": "the cycles deposit an excess of the co-reactant's metal, with solid Al2O3 favoured; the co-reactant by itself, from the clean face, goes on depositing its own metal"}}, "one_simulated_cycle": {"about": "The mean of the last 26 of the 100 cycles, which swing, of rev-vdW-DF2's simulation at 225 °C, on each nm². Only the largest amounts are given.", "doses": [{"dose": "Cu(acac)2", "gases_given_off_less_taken_up": {"Cu(acac)2(g)": -0.76, "Al(acac)(CH3)2(g)": 0.37, "Al(CH3)3(g)": 0.25}, "left_after_its_purge": {"Al*": 13, "O*": 4.6, "CH3CCHCCH2*": 2.3, "Al(CH3)*": 1.5, "Al(acac)(CH3)*": 1.1, "Al(acac)*": 0.06}, "change_in_solids": {"CuAl2(s)": 0.68, "Al(s)": -0.67, "Cu2Al3(s)": 0.029}}, {"dose": "AlH(CH3)2", "gases_given_off_less_taken_up": {"AlH(CH3)2(g)": -1800, "Al(CH3)3(g)": 1200, "H2(g)": 910, "AlH2(CH3)(g)": 14, "[AlH(CH3)2]2(g)": -10, "Al(acac)(CH3)2(g)": 1.1, "AlH2(acac)(g)": 0.059}, "left_after_its_purge": {"Al*": 13, "O*": 4.6, "Al(CH3)*": 4.1, "CH3CCHCCH2*": 2.3}, "change_in_solids": {"Al(s)": 610}}]}, "simulated_window_up_to_400_°C": {"rev-vdW-DF2": "none", "r²SCAN+rVV10": "none", "optB88-vdW": "none", "RPBE": "none", "agreement": "No functional has one.", "rev-vdW-DF2, if every adsorbate crowds every other": "none", "self-limited growth, without the window's other conditions": {"rev-vdW-DF2": "none", "r²SCAN+rVV10": "none", "optB88-vdW": "none", "RPBE": "50 to 75 °C"}}}